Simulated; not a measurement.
{"formula": "Na2CO3", "space_group": "C2/m", "property": "band gap under pressure", "method": {"name": "r²SCAN, from cells of slightly less and more volume with the shape and atoms relaxed, at 0 K", "program": "dft", "known_error": "In our tests of r²SCAN on nine mostly stiff crystals without moments, the gap's dE/d ln V was on average 1.0 eV from the measured one and its dE/dP 7 meV per GPa, though a soft crystal's error per GPa can be many times that."}, "notes": ["The remaining notes are on the crystal's structure and ground state.", "The gap in r²SCAN is typically 20 to 30% too narrow, by our tests."], "caution": "Some of these results are doubtful; see the notes after them.", "structure": {"cell": {"a": 8.813, "b": 5.276, "c": 5.949, "beta": 103.11}, "sites": [["Na", "2a", 0, 0, 0], ["Na", "2c", 0, 0, 0.5], ["Na", "4i", 0.3312, 0, 0.2603], ["C", "4i", 0.3361, 0, 0.7504], ["O", "4i", 0.2125, 0, 0.8312], ["O", "8j", 0.1017, 0.2892, 0.2914]], "relaxed_in": "r²SCAN", "starting_structure": "a calculated one from the Materials Project"}, "values": {"gap_slope_with_pressure_meV_per_GPa": 123, "gap_slope_with_log_volume_eV": -5.87, "least_direct_gap_slope_with_log_volume_eV": -6.26, "hydrostatic_bulk_modulus_GPa": 47.7}, "measured": ["The measured bulk modulus is 41 ± 2 GPa, in the incommensurately modulated phase, at room temperature, by x-ray diffraction under pressure, on a single crystal (Chrappan Soldavini et al., Acta Crystallographica Section B: Structural Science, Crystal Engineering and Materials, 2026).", "A bulk modulus that is fitted to volumes under pressure depends on how fast the fit lets it rise with pressure, and can be off by several per cent. At room temperature it also tends to lie below its value at 0 K.", "Measured: bulk modulus 41 GPa (single crystal, 295 K, single-crystal X-ray diffraction in a diamond anvil cell)."], "ground_state": {"method": "r²SCAN", "program": "dft", "energy_above_hull_meV_per_atom": 0, "band_gap_eV": 4.84, "magnetic_order": "none"}, "notes_on_the_results": {"notes": ["With 2% less and more volume (steps of 0.02 in ln V), and the shape and atoms relaxed, the pressure changes by +1.01 and −0.89 GPa, which is a bulk modulus of 47.7 GPa. Each 1% of volume changes a by 0.27%, b by 0.13% and c by 0.51%, and the angles too.", "The r²SCAN gap changes by +118 meV when squeezed and by −117 meV when stretched, so dE/d ln V is −5.87 eV and dE/dP is 123.3 meV per GPa.", "The least direct gap changes by +126 meV when squeezed and by −124 meV when stretched, so its dE/d ln V is −6.26 eV and its dE/dP is 131.3 meV per GPa.", "Its elastic constants didn't settle whether the structure is mechanically stable, and these results are for it with its symmetry kept."]}, "run_times": {"this_property": ["r²SCAN relaxation in a fixed cell, 7 runs (12 atoms, 320 k-points): from 8 s (2 steps) to 17 s (5 steps) on 16 vCPUs (AMD EPYC), summing to 86 s.", "r²SCAN single point with band energies, 3 runs (12 atoms, 72 k-points, bands at 62 k-points): 11 s each on 4 vCPUs (AMD EPYC), summing to 33 s.", "Together these used 25 vCPU-minutes."]}}